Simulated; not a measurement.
{"material": "amorphous Ge₄₄In₁₁Se₂₆Te₁₉", "nominal_atomic_percent": {"Ge": 44.0, "In": 11.0, "Se": 26.0, "Te": 19.0}, "how_its_cells_were_made": "A learned potential (a NEP) cooled 6 melts of about 99 atoms (starting temperature 1200 K) at 0.7 K/ps, under 0.3 GPa, and another, PET-MAD, annealed them. VASP, in r²SCAN+rVV10 without spin, then relaxed each glass's atoms and volume at 0 K. The melts were cooled under a load, which was chosen to bring six trial glasses near their measured densities. So fast a quench leaves more disorder than a real glass has, and the composition may really crystallise or unmix.", "cell": "Number 4 of 6. One cell's values scatter about the glass's.", "atoms_in_the_cell": {"Ge": 44, "In": 12, "Se": 26, "Te": 19}, "structure": {"method": "A learned potential's quench, last relaxed in r²SCAN+rVV10 by our DFT code.", "cubic_cell_side_angstrom": 14.003, "positions_angstrom": {"Ge": [[5.2, 2.1, 12.14], [6.17, 5.43, 0.49], [6.08, 1.71, 0.63], [11.09, 4.64, 8.34], [9.78, 13.44, 10.73], [12.44, 5.09, 12.21], [4.46, 2.39, 2.38], [2.12, 0.34, 0.03], [0.51, 12.81, 12.64], [9.8, 10.73, 2.1], [7.68, 3.57, 0.77], [10.19, 5.53, 6.18], [1.97, 1.29, 9.82], [5.89, 9.38, 4.71], [11.6, 8.88, 8.73], [6.87, 1.49, 8.35], [3.1, 0.87, 6.2], [2.11, 5.57, 5.52], [12.31, 1.85, 0.55], [7.96, 10.6, 7.81], [12.58, 7.49, 1.58], [3.98, 12.45, 2.83], [4.55, 5.75, 6.15], [2.4, 12.02, 8.26], [2.01, 9.16, 7.24], [11.44, 11.39, 0.33], [10.39, 4.42, 10.79], [11.13, 5.44, 3.82], [6.07, 13.27, 3.95], [4.01, 9.96, 3.17], [4.74, 4.84, 8.46], [9.46, 3.57, 13.07], [3.18, 7.2, 11.15], [1.44, 6.69, 3.32], [6.31, 5.11, 4.42], [11.08, 1.66, 10.68], [4.31, 10.12, 12.65], [9.13, 1.61, 3.74], [7.13, 11.47, 5.51], [10.68, 11.48, 11.98], [13.16, 9.93, 1.38], [2.57, 5.34, 9.57], [2.12, 1.61, 2.14], [1.44, 6.61, 7.69]], "In": [[1.12, 4.49, 11.82], [11.69, 9.26, 4.85], [6.71, 7.96, 1.14], [0.59, 3.2, 8.06], [6.84, 11.01, 12.13], [12.46, 12.75, 6.6], [12.9, 3.46, 4.0], [6.87, 5.03, 10.03], [8.96, 7.6, 13.03], [8.77, 1.97, 6.5], [0.43, 9.12, 12.22], [5.9, 13.31, 9.43]], "Se": [[1.94, 6.71, 13.16], [7.14, 7.47, 3.83], [0.89, 0.06, 7.91], [1.19, 10.59, 0.27], [13.16, 9.96, 7.13], [4.12, 8.74, 1.13], [10.17, 1.28, 13.29], [7.55, 13.54, 11.73], [4.62, 2.44, 8.34], [5.35, 4.7, 12.31], [9.0, 6.47, 10.41], [7.96, 2.63, 10.16], [8.01, 4.59, 6.51], [2.12, 9.19, 10.29], [12.82, 11.16, 3.4], [5.34, 8.06, 11.7], [4.14, 12.99, 0.49], [12.9, 13.28, 0.51], [2.91, 2.52, 13.08], [1.27, 3.25, 5.38], [4.31, 12.74, 6.83], [6.05, 10.73, 9.27], [9.09, 9.82, 11.34], [8.69, 3.84, 2.91], [10.29, 8.34, 2.42], [11.25, 4.58, 0.32]], "Te": [[0.65, 3.77, 1.74], [9.72, 8.08, 6.67], [3.36, 13.01, 10.74], [12.87, 11.16, 10.67], [12.07, 7.68, 12.81], [4.88, 8.29, 6.94], [4.21, 5.0, 2.22], [7.33, 10.72, 1.26], [9.54, 12.77, 8.19], [11.58, 2.12, 7.66], [9.59, 11.79, 4.53], [1.83, 13.62, 3.92], [1.79, 9.29, 4.35], [11.69, 0.96, 3.24], [7.75, 0.05, 1.93], [5.52, 1.78, 4.76], [13.05, 6.4, 8.97], [13.19, 6.86, 4.87], [13.69, 1.44, 11.46]]}}, "density": {"method": "The volume that VASP's r²SCAN+rVV10 gave after the learned potential's quench.", "known_error": "It was about 4% under the measured density in 32 chalcogenide glasses and films.", "g_per_cm3": 5.47}, "thermal_conductivity": {"method": "Calculated by the harmonic theory of Allen and Feldman, in r²SCAN+rVV10 without spin, by our plane-wave PAW DFT code. That relaxed the cell's atoms again at its volume, to 0.003 eV/Å, and found its force constants by perturbation theory, at 300 eV and Γ. They were interpolated to 4×4×4 wavevectors. The long-ranged forces of the Born charges are left out in this cell, and the levels there are smeared by 0.05 eV. A mode's diffusivity sums its couplings to the others by the heat flux, and we gave that sum's delta function a Gaussian's standard deviation of 0.36 meV, which is four spacings of the lower half of the modes. The modes have Bose–Einstein statistics, and the structure is frozen at every temperature. Anharmonicity, the long free paths of sound waves, any electrons' heat and a film's interfaces are left out.", "known_error": "It usually reads low, and it failed its check on changes. For about 35 chalcogenide glasses and films at room temperature, it gave a median of about 0.75 of the measured value, and 0.6 to 1.15 for eight in ten. Most bulk selenides read about 0.7, as did Ge₂Sb₂Te₅, the best-measured film, while one laboratory's films and two Te-rich glasses mostly read high. It followed the changes among bulk Ge–Ga–Se glasses, but among like tellurides it did worse than assuming none. Other temperatures are unchecked, and many such glasses soften or crystallise below 600 K.", "at_300_k_w_per_m_k": 0.192, "along_x_y_and_z_at_300_k_w_per_m_k": [0.2, 0.192, 0.184], "by_temperature_w_per_m_k": {"100 K": 0.173, "150 K": 0.184, "200 K": 0.189, "250 K": 0.191, "300 K": 0.192, "400 K": 0.193, "500 K": 0.194, "600 K": 0.194}, "notes_on_the_results": {"cautions": ["Its response to a field was very uneven, or off by over 10% by the program's estimate, so it was run again without the field."]}}, "run_times": ["r²SCAN+rVV10 relaxation, perturbation theory with a field and Allen–Feldman sums in our DFT code (101 atoms): 1,019 s on 16 vCPUs (AMD EPYC).", "r²SCAN+rVV10 relaxation, perturbation theory and Allen–Feldman sums in our DFT code (101 atoms): 780 s on 16 vCPUs (AMD EPYC)."]}